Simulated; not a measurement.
{"formula": "AgGaTeSe", "space_group": "Cc", "property": "point defect", "of": {"defect": "Te on Se's site"}, "method": {"name": "HSE06 supercell at one k-point, with the atoms held where r²SCAN+rVV10 left them after a search in PBEsol, and corrected for its size", "program": "VASP 6.6.1, with our DFT code for the band gap and the permittivities, and pydefect 0.10.1 for the correction", "known_error": "This sort of defect wasn't checked systematically, but donors' levels deeper than 0.1 eV were 0.3 eV from measured ones on average, and anion vacancies' 0.5 eV."}, "notes": ["Charges from +2 to −2 were calculated, in a supercell of 48 atoms whose images lie 11.2 Å apart. There, at one mean-value k-point, away from Γ, VASP relaxed 15 defect structures with PBEsol, and then, with r²SCAN+rVV10, the best at each charge that the defect held. A relaxation stops, often at its first step in the second functional, once it is predicted to gain under 4 meV more in the first or 8 meV in the second, and that gain is counted. One that runs out of steps may have up to 50 meV left. The size correction (after Kumagai and Oba) uses a static permittivity of 11.2 to 11.7 by axis.", "An electron that might trap itself beside it wasn't sought. Only the nearest neighbours are listed, so longer bonds may be left out.", "The remaining notes are on the crystal's structure and ground state.", "r²SCAN+rVV10 puts Cu's and Ag's filled d levels too high, so such a compound's gap is typically 0.6 to 1.1 eV too narrow, and can close."], "structure": {"cell": {"a": 8.706, "b": 8.704, "c": 7.113, "beta": 126.12}, "sites": [["Ag", "4a", 0, 0.135, 0], ["Ga", "4a", 0.0229, 0.3848, 0.4991], ["Te", "4a", 0.152, 0.1351, 0.7505], ["Se", "4a", 0.1268, 0.3899, 0.2485]], "relaxed_in": "r²SCAN+rVV10", "starting_structure": "a calculated one from the Open Quantum Materials Database"}, "values": {"host_band_gap_eV": 1.29, "stable_charges": [0], "transition_levels": []}, "ground_state": {"method": "r²SCAN+rVV10", "program": "our DFT code", "energy_above_hull_meV_per_atom": 12, "magnetic_order": "none"}, "notes_on_the_results": {"notes": ["VASP then ran HSE06 on two of the defect's structures and on the perfect cell, with the atoms held. Those are the states that were stable in r²SCAN or might become so, and the hybrid hasn't tested any other charge. The valence-band top is the perfect cell's highest level, moved by r²SCAN's step from its k-point to the true top, and the gap of 1.3 eV is HSE06's by our DFT code. These values leave out spin–orbit coupling, which narrows the ground state's gap by 0.09 eV.", "The defect is neutral at every Fermi level, with no level found in the gap. No positive state was found to be stable in the gap (though the crossing (+1/0) lies only 0.25 eV inside the valence band). No negative state was found to be stable in the gap.", "Counting from the valence-band top, the study from r²SCAN+rVV10's energies, in the same gap, has no level in the gap.", "At a charge of 0, it has 2 Ga at 2.59 Å and 2 Ag at 2.74 Å, where Se had 2 Ga at 2.43 Å and 2 Ag at 2.64 Å."]}, "run_times": {"this_property": ["Our DFT code, r²SCAN single point, 2 runs (8 atoms): 15 s (48 k-points) and 31 s (180 k-points) on 4 vCPUs (AMD EPYC).", "Our DFT code, r²SCAN single point with band energies (8 atoms, 5×5×5 k-mesh, bands at 171 k-points): 18 s on 16 vCPUs (AMD EPYC).", "Our DFT code, r²SCAN single point with band energies, 2 runs (8 atoms): 15 s (80 k-points, bands at 4 k-points) and 20 s (5×5×5 k-mesh, bands at 5 k-points) on 4 vCPUs (AMD EPYC).", "Our DFT code, HSE06 single point with band energies (8 atoms, 75 k-points, bands at 1 k-point): 1.8 min on 16 vCPUs (AMD EPYC).", "Our DFT code, HSE06 single point (8 atoms, 75 k-points): 94 s on 16 vCPUs (AMD EPYC).", "Our DFT code, r²SCAN DFPT Γ-point phonons, permittivity and Born charges with their ground state (8 atoms, 5×5×5 k-mesh, 294-point k-mesh for the density and further k-points of its own for the field's response): 3.2 min on 16 vCPUs (AMD EPYC).", "pydefect, finite-size charge corrections, 15 runs: 1 to 3 s each on 4 vCPUs, summing to 35 s.", "Its runs, timed or not, include those on the perfect crystal, and the semilocal search for the defect's structures."]}}